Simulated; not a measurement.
{"formula": "Sc3Ni2Zn4", "space_group": "C2/m", "property": "electric field gradients and quadrupole couplings", "method": {"name": "r²SCAN", "program": "our DFT code", "known_error": "In our tests on 74 crystals, 83 quadrupole couplings of various elements lay typically 10% from the measured ones, and within 25% four times in five, though small ones can be far off."}, "notes": ["The gradients are for atoms at rest. Vzz is the tensor's principal value of largest size. A coupling is the size of eQVzz/h, for the isotope's tabulated quadrupole moment Q (Stone, IAEA, INDC(NDS)-0833, 2021). A site's number counts its element's sites in the structure's order.", "The gradient at Ni is less sure than the known error says. In our repeats of gradients over 0.3 × 10²¹ V/m² that passed our other checks, our DFT code's and VASP's sizes differed by over a quarter at 17 of 48 sites of Ni and 12 of 44 of Ir, against 4% of all others."], "caution": "Some of these results are doubtful; see the notes after them.", "structure": {"cell": {"a": 9.879, "b": 4.198, "c": 7.897, "beta": 118.99}, "sites": [["Sc", "2a", 0, 0, 0], ["Sc", "4i", 0.3141, 0, 0.3688], ["Ni", "4i", 0.4168, 0, 0.7504], ["Zn", "4i", 0.018, 0, 0.356], ["Zn", "4i", 0.2891, 0, 0.9519]], "relaxed_in": "r²SCAN", "starting_structure": "a calculated one from the Alexandria database"}, "values": {"sites": {"Sc1": {"Vzz_1e21_V_per_m2": 2.67, "asymmetry": 0.06, "Vzz_axis": "at 89° to its shortest bond (to Ni)", "isotope": "45Sc", "quadrupole_coupling_size_MHz": 14.2, "highest_NQR_line_MHz": 3.04}, "Sc2": {"Vzz_1e21_V_per_m2": -1.55, "asymmetry": 0.02, "Vzz_axis": "at 60° to its shortest bond (to Ni)", "isotope": "45Sc", "quadrupole_coupling_size_MHz": 8.27, "highest_NQR_line_MHz": 1.77}, "Ni": {"Vzz_1e21_V_per_m2": 4.93, "asymmetry": 0.33, "isotope": "61Ni", "quadrupole_coupling_size_MHz": 19.3, "highest_NQR_line_MHz": 9.82}, "Zn1": {"Vzz_1e21_V_per_m2": 8.83, "asymmetry": 0.17, "isotope": "67Zn", "quadrupole_coupling_size_MHz": 26.0, "highest_NQR_line_MHz": 7.77}, "Zn2": {"Vzz_1e21_V_per_m2": 5.36, "asymmetry": 0.58, "isotope": "67Zn", "quadrupole_coupling_size_MHz": 15.8, "highest_NQR_line_MHz": 4.49}}}, "ground_state": {"method": "r²SCAN", "program": "our DFT code", "energy_above_hull_meV_per_atom": 53, "magnetic_order": "none"}, "notes_on_the_results": {"notes": ["At Ni, Zn1 and Zn2, a coarser mesh of k-points may change the gradient by up to a quarter, or by 0.04 × 10²¹ V/m² where it is small."]}, "run_times": {"this_property": ["Our DFT code, r²SCAN single point with electric field gradients, 2 runs (9 atoms): 27 s (1,536 k-points) and 53 s (3,267 k-points) on 16 vCPUs (AMD EPYC)."]}}